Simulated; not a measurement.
{"formula": "CsCu2IBrCl", "space_group": "P2_1/m", "property": "spin–orbit splittings at the band edges", "method": {"name": "r²SCAN with spin–orbit coupling", "program": "dft", "known_error": "In our tests on 11 semiconductors with no atom heavier than tellurium, r²SCAN's split-off energies were typically 5% under the measured ones (in Carrier and Wei, arXiv:cond-mat/0403409), while its gaps are usually too narrow, and its spin splittings have had only one test against measurement (Sakano et al., arXiv:1205.3005)."}, "notes": ["The bands, and so the gap, were made self-consistent with spin–orbit coupling, with no atom moved.", "The crystal has an inversion, which with time reversal keeps every level twofold, so no band's spins are split.", "The remaining notes are on the crystal's structure and ground state.", "r²SCAN+rVV10 puts Cu's and Ag's filled d levels too high, so such a compound's gap is typically 1 to 2 eV too narrow, and can close."], "values": {"r²SCAN_gap_without_the_coupling_eV": 2.43, "r²SCAN_gap_with_the_coupling_eV": 2.39, "valence_top_at": "Γ", "conduction_bottom_at": "Γ", "valence_spin_splitting_meV": 0, "valence_spin_splitting_coefficient_α_eV_Å": 0, "conduction_spin_splitting_meV": 0, "conduction_spin_splitting_coefficient_α_eV_Å": 0}, "structure": {"cell": {"a": 7.544, "b": 5.697, "c": 8.375, "beta": 108.65}, "sites": [["Cs", "2e", 0.1379, 0.25, 0.3421], ["Cu", "4f", 0.3889, 0.5177, 0.8511], ["I", "2e", 0.692, 0.25, 0.9081], ["Br", "2e", 0.6368, 0.25, 0.403], ["Cl", "2e", 0.1363, 0.25, 0.761]], "relaxed_in": "r²SCAN+rVV10", "starting_structure": "a calculated one from the Open Quantum Materials Database"}, "ground_state": {"method": "r²SCAN+rVV10", "program": "dft", "energy_above_hull_meV_per_atom": 0, "magnetic_order": "none"}, "notes_on_the_results": {"notes": ["Without the coupling, neither edge is a threefold level that lies clear of the other bands, so no split-off energy is given."]}, "run_times": {"this_property": ["r²SCAN single point, 2 runs (12 atoms): 12 s (36 k-points) and 28 s (120 k-points) on 4 vCPUs (Intel Xeon).", "r²SCAN single point with band energies (12 atoms, 36 k-points, bands at 75 k-points): 7 s on 16 vCPUs (AMD EPYC).", "r²SCAN single point with band energies (12 atoms, 36 k-points, bands at 5 k-points): 16 s on 4 vCPUs (Intel Xeon).", "r²SCAN+SOC single point with band energies (12 atoms, 36 k-points, with a search for the band edges over many further k-points): 12 s on 16 vCPUs (AMD EPYC).", "Together these used 8.8 vCPU-minutes."]}}